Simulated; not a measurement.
{"capacitor": "A film of polar (Pca2₁) ZrO₂ (001), 4 cation planes thick, at the polar bulk's lattice, between Mo(110) electrodes", "model": "It's a periodic stack at 0 K, which starts as one domain with abrupt, coherent interfaces, though the search may move their outermost anions. One slab of the electrode joins the film's top to the next image's bottom, which shorts the capacitor. The cell's area is 80.0 Å², each plane has 6 of the film's cations, and the electrodes are strained onto it. Unless a change is named, the film starts stoichiometric, with each face ending in half of a plane of O, one for each outermost cation. Polarisation is counted from the cubic fluorite's, with every O kept between its two planes of cations.", "method": "Plane-wave PAW DFT in VASP 6.6.1 at 520 eV, with 2 irreducible k-points, Gaussian smearing of 0.15 eV and no spin. For each face the learned potential PET-MAD proposed structures, from a basin-hopping search of the registry and the outermost atoms' places, at one orientation of the electrode. Where it found several low ones, they were ranked by three DFT steps each, in a film of 6 cation planes whose middle was held as in the bulk. The whole stack's atoms and its third cell vector were then relaxed in r²SCAN+rVV10, with PET-MAD proposing the steps. Every other method is a single point on that structure. A barrier is the distance from the Fermi level to the film's band edge, extrapolated to its outermost cations along the straight line of the electrostatic potential at its middle's atoms, whose slope is the field. In a polar (001) fluorite that line is fitted with a tail from each face, which falls to 31% a plane, so its field is the one that the middle would have without the faces' distortions. r²SCAN+rVV10's edges are those of a crystal that repeats the film's middle, on a Γ-centred mesh and without spin–orbit coupling. Each other method's edges are those, moved by its difference from r²SCAN+rVV10 in the bulk. r²SCAN+rVV10, PBEsol, LDA and RPBE, whose gaps are too small, are each self-consistent in the whole stack. The values with HSE06's edges keep r²SCAN+rVV10's potential and Fermi level in the stack. The polarisation is the Berry phase of the crystal that repeats the middle, and the displacement field adds the electrons' response to the film's field, by PBEsol's optical permittivity. A layer's offset is null where it lacks a fifth or more of the bulk's anions. A contact is a pair within 1.2 times the sum of its covalent radii, and isn't a bond where anions lie between two metals.", "known_errors": "These ideal interfaces miss our marks against measured ones, which are rough, oxidised and full of defects. Our 52 barriers with HSE06's edges are a mean of 0.6 eV (28%) off, counting three that we couldn't calculate as wholly wrong, and their changes between electrodes 0.47 eV (94%), with 71% of signs right. In GaN the Fermi level always came out too near the valence band, by up to 1.2 eV. In our own tests, HSE06 in the whole stack differed from its edges alone by a mean of 0.15 eV, and by up to 0.7 (25%). An electrode twice as thick moved two stacks' barriers by up to 0.07 eV (3%), and Quantum ESPRESSO matched VASP's PBEsol barriers to a mean of 0.01 eV (under 1%). The barriers' changes on switching also miss our mark. Eight are a mean of 0.7 eV (130%) from measured ones, which is worse than guessing no change. SrRuO₃'s screening length on BaTiO₃ is 2.1 and 3.4 times two measured ones. An electrode twice as thick moved two stacks' changes by 0.05 eV (14 and 10%). Faces of nearly the same energy can have very different barriers, and the search can miss a lower one. Between HfO₂, Hf₀.₅Zr₀.₅O₂ and ZrO₂ on one electrode, beyond the usual shift between those films, 30% of the barriers differed by over 0.25 eV (14% of their mean), and the worst by 2.5 eV, which can reverse the change on switching. So such a difference may come from the face that was found, and not from the film or electrode.", "numerical_checks": "The relaxation took 9 DFT points, and left a largest force of 0.015 eV/Å. A single point with spin ended with no moment over 0.05 µB.", "doubts": ["Some of these results are doubtful; see the notes after them."], "the_film's_bulk": {"lattice": "stress-free", "atoms_in_its_cell": 12, "that_cell's_r²SCAN+rVV10_edges_A": [5.269, 5.059, 5.081], "angles_deg": [90.0, 90.0, 90.0], "gaps_eV": {"r²SCAN+rVV10": 4.39, "PBEsol": 3.83, "LDA": 3.79, "RPBE": 3.93, "TASK": 5.1, "HSE06": 5.53}, "the_polar_phase's_r²SCAN+rVV10_polarisation_across_the_film_uC_per_cm2": 54.3, "its_PBEsol_optical_permittivity": 5.43}, "the_electrodes": {"crystal": "bcc Mo", "face": "Mo(110)", "r²SCAN+rVV10_bulk_a_b_c_A": [3.14, 3.14, 3.14], "principal_strains_to_fit_the_film_percent": [3.0, 1.2], "atomic_planes": 5, "atoms_in_its_first_plane": {"Mo": 11}}, "polarised_upwards": {"outcome": "Its middle is no longer one crystal: its layers differ, or its cells side by side do, as in domains. So no barrier or polarisation is given.", "between_the_outermost_cation_planes_A": 7.57, "r²SCAN+rVV10_cation_planes_from_the_bottom": {"height_A": [0.0, 2.5, 5.04, 7.57], "cations'_offset_above_their_layer's_anions_A": [null, 0.24, 0.23, null], "that_offset_in_the_bulk_A": [0.29, 0.29, 0.29, 0.29], "states_at_the_Fermi_level_per_eV_and_cation": [0.095, 0.0064, 0.0068, 0.14], "cations'_mean_Bader_charge_e": [2.44, 2.68, 2.67, 2.29]}, "r²SCAN+rVV10_interfaces": {"bottom": {"outermost_cations_to_the_electrode's_first_plane_A": 2.77, "that_plane's_buckling_A": 0.3, "outermost_non-metals'_heights_beyond_those_cations_A": {"O": [1.08, 1.13, 1.18, 1.35, 1.42, 1.54]}, "contacts_from_the_film_to_the_electrode": [{"pair": "O–Mo", "per_nm2": 18.8, "shortest_and_mean_A": [2.08, 2.18]}, {"pair": "Zr–Mo", "per_nm2": 27.5, "shortest_and_mean_A": [2.91, 3.43]}], "the_film_is_reconstructed_here": "Its atoms under the outermost cations lie up to 0.8 Å from the bulk's sites.", "Bader_charge_of_the_electrode's_nearer_half_e_per_nm2": 2.98, "outermost_non-metals'_mean_Bader_charges_e": {"O": -1.25}, "search": "PET-MAD relaxed 192 structures, and DFT tried 4. In J/m² over the chosen one they had 0.00, 0.04, 0.07, 0.21 in r²SCAN+rVV10, roughly, and 0.00, 0.04, 0.13, 0.20 on PET-MAD."}, "top": {"outermost_cations_to_the_electrode's_first_plane_A": 2.6, "that_plane's_buckling_A": 0.32, "outermost_non-metals'_heights_beyond_those_cations_A": {"O": [0.3, 0.38, 0.54, 0.91, 0.95, 1.04]}, "contacts_from_the_film_to_the_electrode": [{"pair": "O–Mo", "per_nm2": 11.3, "shortest_and_mean_A": [2.11, 2.18]}, {"pair": "Zr–Mo", "per_nm2": 26.3, "shortest_and_mean_A": [2.78, 3.23]}], "the_film_is_reconstructed_here": "Its atoms under the outermost cations lie up to 1.4 Å from the bulk's sites.", "Bader_charge_of_the_electrode's_nearer_half_e_per_nm2": 0.57, "outermost_non-metals'_mean_Bader_charges_e": {"O": -1.27}, "search": "PET-MAD relaxed 192 structures, and DFT tried 4. In J/m² over the chosen one they had 0.16, 0.07, 0.00, 0.05 in r²SCAN+rVV10, roughly, and -0.09, -0.02, 0.00, 0.00 on PET-MAD."}}, "r²SCAN+rVV10_structure": {"formula": "O48Zr24Mo55", "cell_A": [[5.269, 0.0, 0.0], [0.0, 15.177, 0.0], [0.501, -2.182, 21.584]], "only_these_atoms_are_printed": "those from 0.7 Å inside the outermost cations' planes to 3.7 Å outside", "atoms_x_y_z_A": "Mo 2.12 6.46 -2.92; Mo 0.69 14.77 -2.91; Mo 4.95 5.11 -2.88; Mo 3.43 13.28 -2.88; Mo 3.89 10.71 -2.83; Mo 2.44 3.60 -2.75; Mo 1.52 9.43 -2.70; Mo 0.99 11.98 -2.70; Mo 4.39 7.76 -2.69; Mo 3.03 0.85 -2.63; Mo 5.21 2.19 -2.63; O 1.38 5.09 -1.54; O 4.18 3.76 -1.42; O 3.39 9.28 -1.35; O 0.73 13.53 -1.18; O 0.63 8.41 -1.13; O 3.27 14.44 -1.08; Zr 5.08 15.06 -0.07; Zr 2.45 7.77 -0.05; Zr 5.07 10.10 0.01; Zr 2.66 2.50 0.03; Zr 5.19 5.08 0.03; Zr 2.42 12.78 0.04; O 0.91 1.55 0.57; O 3.44 6.08 0.57; Zr 0.31 2.46 7.27; Zr 2.76 4.93 7.44; Zr 0.09 7.51 7.59; Zr 2.76 9.75 7.69; Zr 0.04 12.63 7.71; Zr 2.82 14.93 7.72; O 2.00 6.77 7.87; O 4.65 5.63 7.95; O 4.12 11.10 8.11; O 1.46 11.26 8.48; O 1.58 1.19 8.52; O 1.34 3.78 8.61; Mo 2.02 7.16 9.99; Mo 4.72 5.68 10.05; Mo 0.68 0.05 10.13; Mo 1.42 9.82 10.17; Mo 4.34 8.44 10.19; Mo 1.31 12.61 10.19; Mo 3.05 1.59 10.21; Mo 3.70 13.94 10.21; Mo 4.02 11.20 10.21; Mo 0.05 2.94 10.26; Mo 2.46 4.33 10.31"}}, "notes_on_the_results": {"doubts": ["The film is too thin to have a bulk-like middle, so no barrier or field is given, and its polarisation is rough.", "In this stack, the film didn't keep its starting state throughout. Its middle is no longer one crystal: its layers differ, or its cells side by side do, as in domains. So no barrier or polarisation is given."]}, "run_times": ["r²SCAN+rVV10 relaxation of the film's bulk crystal in VASP (12 atoms): 608 s on 32 vCPUs (AMD EPYC).", "r²SCAN+rVV10, PBEsol, LDA, RPBE, TASK band edges of the film's bulk crystal in VASP (12 atoms): 92 s on 32 vCPUs (AMD EPYC).", "HSE06 band edges of the film's bulk crystal in VASP (12 atoms): 2,387 s on 32 vCPUs (AMD EPYC).", "r²SCAN+rVV10 Berry phases and PBEsol optical permittivity of the film's bulk crystal in VASP (12 atoms): 736 s on 32 vCPUs (AMD EPYC).", "r²SCAN+rVV10 relaxation of an electrode's bulk crystal in VASP (2 atoms): 164 s on 16 vCPUs (AMD EPYC).", "search for an interface's structure with the learned potential PET-MAD, 2 runs (127 atoms): 561 to 710 s each on 32 vCPUs (AMD EPYC).", "first relaxation of a capacitor with the learned potential PET-MAD, 8 runs (127 to 163 atoms): 13 to 34 s each on 8 vCPUs (AMD EPYC, Intel Xeon).", "r²SCAN+rVV10 relaxation of a capacitor in VASP, with steps from PET-MAD, 8 runs (127 to 163 atoms): 1,697 to 2,883 s each on 32 vCPUs (AMD EPYC).", "r²SCAN+rVV10 single point of a capacitor in VASP, with Bader charges by critic2 (127 atoms): 583 s on 32 vCPUs (AMD EPYC).", "PBEsol, LDA, RPBE single points of a capacitor in VASP (127 atoms): 538 s on 32 vCPUs (Intel Xeon).", "PBEsol single point of a capacitor in VASP (127 atoms): 285 s on 32 vCPUs (Intel Xeon).", "r²SCAN+rVV10 single point of a capacitor with spin in VASP (127 atoms): 1,157 s on 32 vCPUs (AMD EPYC).", "TASK single point of a capacitor in VASP (127 atoms): 527 s on 32 vCPUs (AMD EPYC).", "fit of a crystal to the film's middle: 3 s on 32 vCPUs (AMD EPYC)."]}